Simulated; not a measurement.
{"formula": "KGeO(PO4)", "space_group": "Pna2_1", "property": "point defect", "of": {"defect": "O vacancy", "site": ["O", "4a", 0.2298, 0.5465, 0.6881]}, "method": {"name": "HSE06 supercell at one k-point, with the atoms held where r²SCAN left them after a search in PBEsol, and corrected for its size", "program": "VASP 6.6.1, with our DFT code for the band gap and the permittivities, and pydefect 0.10.1 for the correction", "known_error": "Seven anion vacancies' levels were 0.5 eV from measured ones on average."}, "notes": ["The remaining notes are on the crystal's structure and ground state.", "The gap in r²SCAN is typically 20 to 30% too narrow, by our tests."], "caution": "Some of these results are doubtful; see the notes after them.", "values": {"host_band_gap_eV": 5.64, "stable_charges": [2, 0, -1, -2], "transition_levels": [{"charges": "+2/0", "above_valence_band_eV": 3.13, "below_conduction_band_eV": 2.51}, {"charges": "0/-1", "above_valence_band_eV": 4.37, "below_conduction_band_eV": 1.27}, {"charges": "-1/-2", "above_valence_band_eV": 4.52, "below_conduction_band_eV": 1.12}]}, "structure": {"cell": {"a": 12.619, "b": 6.305, "c": 10.069}, "sites": [["K", "4a", 0.1087, 0.1889, 0], ["K", "4a", 0.1192, 0.779, 0.253], ["Ge", "4a", 0.1294, 0.498, 0.5641], ["Ge", "4a", 0.2489, 0.754, 0.8131], ["P", "4a", 0.0024, 0.6668, 0.8144], ["P", "4a", 0.1799, 0.0037, 0.5623], ["O", "4a", 0.0141, 0.4831, 0.4336], ["O", "4a", 0.0172, 0.5262, 0.6899], ["O", "4a", 0.0986, 0.812, 0.837], ["O", "4a", 0.0957, 0.1933, 0.2912], ["O", "4a", 0.1098, 0.1961, 0.5934], ["O", "4a", 0.109, 0.8115, 0.5323], ["O", "4a", 0.2235, 0.4668, 0.4302], ["O", "4a", 0.2298, 0.5465, 0.6881], ["O", "4a", 0.243, 0.46, 0.1773], ["O", "4a", 0.2456, 0.5413, 0.9432]], "relaxed_in": "r²SCAN", "starting_structure": "a measured one from the Crystallography Open Database"}, "ground_state": {"method": "r²SCAN", "program": "our DFT code", "energy_above_hull_meV_per_atom": 0, "magnetic_order": "none"}, "notes_on_the_results": {"notes": ["Charges from +2 to −2 were calculated, in a supercell of 128 atoms whose images lie 11.9 Å apart. There, at one mean-value k-point, away from Γ, VASP relaxed 15 defect structures with PBEsol, and then, with r²SCAN, the best at each charge that the defect held. A relaxation stops, often at its first step in the second functional, once it is predicted to gain under 4 meV more in the first or 8 meV in the second, and that gain is counted. One that runs out of steps may have up to 50 meV left. The size correction (after Kumagai and Oba) uses a static permittivity of 7.8 to 8.9 by axis. Of three sites it is on the one that is lowest at a charge of +2, by 0.77 and 1.03 eV in PBEsol. Its other charges were started only there, and on another site its levels may differ. Of the ten sites that O has, only three were calculated.", "VASP then ran HSE06 on five of the defect's structures and on the perfect cell, with the atoms held. Those are the states that were stable in r²SCAN or might become so, and the hybrid hasn't tested any other charge. The valence-band top is the perfect cell's highest level, moved by r²SCAN's step from its k-point to the true top, and the gap of 5.6 eV is HSE06's by our DFT code.", "As the Fermi level rises through the gap, the defect's charge goes from +2 to 0, then −1, then −2. (+2/0) lies 3.13 eV above the valence-band top and 2.51 eV below the conduction-band bottom. It takes more than one electron at once (negative U), and there the charge +1 lies 0.16 eV higher. (0/−1) lies 4.37 eV above the valence-band top and 1.27 eV below the conduction-band bottom. (−1/−2) lies 4.52 eV above the valence-band top and 1.12 eV below the conduction-band bottom.", "Counting from the valence-band top, the study from r²SCAN's energies, in the same gap, has (+2/0) at 3.02 eV; (0/−1) at 4.40 eV; (−1/−2) at 4.63 eV.", "At a charge of +2, its 2 nearest Ge (at first 1.80 to 1.83 Å away) move about 0.35 Å outwards. At a charge of 0, its 2 nearest Ge (at first 1.80 to 1.83 Å away) move about 0.15 Å inwards. At a charge of −1, with one unpaired electron and 52% of the atoms' spin on two Ge, its 2 nearest Ge (at first 1.80 to 1.83 Å away) move about 0.1 Å inwards. At a charge of −2, its 2 nearest Ge (at first 1.80 to 1.83 Å away) move about 0.1 Å inwards.", "The charge −1 is stable by only 0.07 eV, which is within this method's error, so it may not be stable at all. HSE06 often makes so wide a gap too narrow, by a few tenths of an eV or, in the widest, by over 2 eV, so levels may lie further from one edge or both than is given, and one just inside the true gap may be missed."]}, "run_times": {"this_property": ["Our DFT code, r²SCAN single point (64 atoms, 12 k-points): 59 s on 4 vCPUs (Intel Xeon).", "Our DFT code, HSE06 single point (64 atoms, 12 k-points): 2.4 min on 32 vCPUs (AMD EPYC).", "Our DFT code, r²SCAN single point with band energies (64 atoms, 45 k-points, bands at 4 k-points): 45 s on 16 vCPUs (Intel Xeon).", "Our DFT code, r²SCAN DFPT Γ-point phonons, permittivity and Born charges with their ground state (64 atoms, 12 k-points, further k-points of its own for the field's response): 5.9 min on 16 vCPUs (Intel Xeon).", "pydefect, finite-size charge corrections, 20 runs: 2 to 3 s each on 4 vCPUs, summing to 44 s.", "Its runs, timed or not, include those on the perfect crystal, and the semilocal search for the defect's structures."]}}